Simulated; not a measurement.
{"formula": "RbK2Sn2Br7", "space_group": "Imm2", "property": "orbital make-up of the electronic states", "method": {"name": "r²SCAN+rVV10, with Löwdin's projections of the states", "program": "our DFT code", "known_error": "In our tests on 61 crystals, our DFT code and VASP agreed within 0.05 eV on a centre and 1 point on a share nine times in ten, but another choice of orbitals often changes a share by 10 to 60% of itself, and typically moves a centre by 0.1 eV, or by 0.3 for an early metal's d and 0.7 for a metal's p."}, "notes": ["Our DFT code projects the states on free atoms' orbitals, made orthogonal by Löwdin's method, and our own script averages over energy, so counts and shares are approximate.", "A shell's centre is the mean energy of the middle 80% of its filled states, over all its element's atoms, and its marks are the means around their 10% and 90% points. Its count includes its share of the bonds, so a formally empty shell has one too.", "Energies are from the valence-band top, and states are counted down to −17 eV. A shell may have gaps between its marks, so its centre is a mean and needn't be a level. Weight in a distant band can pull a mark far out, and the centre too.", "The shares of the highest filled and the lowest empty state are means over any states that are degenerate with them. Those within 0.3 eV can differ, since a flatter band nearby can outweigh that state.", "The rest of the states lies in shells that aren't named, such as most elements' outer s, or in no orbital, as between the atoms. Most metals' empty p shells aren't projected on, so their neighbours' counts and shares take in part of that weight.", "These states are calculated without spin–orbit coupling, which would split Br 4p, Rb 4p and Sn 5p.", "The remaining notes are on the crystal's structure and ground state.", "The gap of a halide in r²SCAN+rVV10 is typically 25 to 35% too narrow, by our tests.", "With spin–orbit coupling a gap in r²SCAN+rVV10 is usually too narrow, so it needn't be nearer the real one than the gap without."], "caution": "The crystal's structure or ground state is in some doubt; see the notes after the results.", "structure": {"cell": {"a": 6.058, "b": 22.959, "c": 6.344}, "sites": [["Rb", "2a", 0, 0, 0], ["K", "4d", 0, 0.2617, 0.5056], ["Sn", "4d", 0, 0.3806, 0.9514], ["Br", "2b", 0, 0.5, 0.8402], ["Br", "4d", 0, 0.1144, 0.4485], ["Br", "4d", 0, 0.2496, 1.0097], ["Br", "4d", 0, 0.4017, 0.3644]], "relaxed_in": "r²SCAN+rVV10", "starting_structure": "a calculated one from the Alexandria database"}, "values": {"filled_shells": {"Rb 4p": {"electrons_per_atom": 6.0, "centre_eV": -10.77, "lower_mark_eV": -10.8, "upper_mark_eV": -10.7}, "K 3p": {"electrons_per_atom": 6.0, "centre_eV": -13.01, "lower_mark_eV": -13.2, "upper_mark_eV": -12.8}, "Sn 5s": {"electrons_per_atom": 1.9, "centre_eV": -5.44, "lower_mark_eV": -8.1, "upper_mark_eV": -0.6}, "Sn 5p": {"electrons_per_atom": 1.6, "centre_eV": null, "lower_mark_eV": null, "upper_mark_eV": -1.5}, "Br 4p": {"electrons_per_atom": 5.5, "centre_eV": -2.38, "lower_mark_eV": -3.8, "upper_mark_eV": -1.5}}, "shares_within_0.3_eV_of_the_valence_band_top_percent": {"Br 4p": 59, "Sn 5s": 29, "Sn 5p": 10, "the rest": 2}, "shares_within_0.3_eV_of_the_conduction_band_bottom_percent": {"Sn 5p": 83, "Br 4p": 6, "the rest": 10}, "shares_of_the_highest_filled_state_percent": {"Br 4p": 58, "Sn 5s": 31, "Sn 5p": 10, "the rest": 1}, "shares_of_the_lowest_empty_state_percent": {"Sn 5p": 86, "Br 4p": 4, "the rest": 10}}, "ground_state": {"method": "r²SCAN+rVV10", "program": "our DFT code", "energy_above_hull_meV_per_atom": 66, "magnetic_order": "none"}, "notes_on_the_results": {"notes": ["Part of Sn 5p lies far down, among the s bands, which pull its lower mark down to −14.2 eV, and can pull its centre too, which comes out at −4.30 eV, so neither is given as a value.", "The highest energy at which Rb 4p holds most of the states is −10.74 eV, and the next band begins 3.25 eV above that. The highest energy at which K 3p holds most of the states is −12.69 eV, and the next band begins 1.90 eV above that.", "The remaining notes are on the crystal's structure and ground state.", "The crystal's relaxation moved far from the starting structure."]}, "run_times": {"this_property": ["Our DFT code, r²SCAN+rVV10 single point with density of states (12 atoms, 5×5×5 k-mesh, 10×10×10 k-mesh for the density of states): 2.4 min on 16 vCPUs (Intel Xeon)."]}}